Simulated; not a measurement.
{"formula": "LaCo3Ni2", "space_group": "P6/mmm", "property": "band gap", "method": {"name": "HSE06, without phonons or spin–orbit coupling", "program": "dft", "known_error": "In our tests HSE06 closed several narrow gaps, of up to 0.3 eV, and an optical one of 0.75 eV. A zero can also be false where the real crystal has a lower symmetry."}, "notes": ["The remaining notes are on the crystal's structure and ground state.", "r²SCAN puts the magnetic metals Cr, Fe and Co too low in energy beside many of their compounds, so one that has been made can seem unstable, most of all where that element is among its competing phases.", "r²SCAN can give a metal moments that are too large, or that the real one lacks, and can choose the wrong order."], "caution": "The crystal's structure or ground state is in some doubt; see the notes after the results.", "structure": {"cell": {"a": 4.908, "c": 4.111}, "sites": [["La", "1a", 0, 0, 0], ["Co", "3g", 0.5, 0, 0.5], ["Ni", "2c", "1/3", "2/3", 0]], "relaxed_in": "r²SCAN", "starting_structure": "a calculated one from the Alexandria database"}, "values": {"band_gap_eV": 0.0}, "ground_state": {"method": "r²SCAN", "program": "dft", "energy_above_hull_meV_per_atom": 101, "band_gap_eV": 0.0, "magnetic_order": "ferromagnetic", "kind_of_order_is_decided_in_this_method": false}, "notes_on_the_results": {"notes": ["Neither spin has a gap at the Fermi level in HSE06.", "The remaining notes are on the crystal's structure and ground state.", "The magnetic order is undecided, since the lowest states are too close to rank with confidence."]}, "run_times": {"this_property": ["HSE06 single point with band energies (6 atoms, 252 k-points, bands at 9 k-points, spin-polarised): 82 s on 16 vCPUs (AMD EPYC).", "HSE06 single point (6 atoms, 252 k-points, spin-polarised): 45 s on 16 vCPUs (AMD EPYC).", "Together these used 34 vCPU-minutes."]}}